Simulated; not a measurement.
{"formula": "Na2PuBr6", "space_group": "Pnnm", "property": "refractive index and optical absorption", "method": {"name": "r²SCAN+rVV10 by independent particles, moved to HSE06's gap, without excitons, local fields, phonons or spin–orbit coupling", "program": "dft", "known_error": "We have no test on magnets, and in our tests on 54 other crystals with direct gaps over 1.2 eV, it missed the refractive index measured below the gap by 3% on average."}, "notes": ["Spin–orbit coupling, which is left out, splits a partly filled f shell, and may change the gap and this spectrum markedly.", "The onsets share the error of HSE06's gap. We have no test on such magnets, and in our tests on four magnetic dioxides of actinides HSE06 missed the measured gap by 0.3 eV on average.", "The remaining notes are on the crystal's structure and ground state.", "A partly filled 5f shell has several states in r²SCAN, and a calculation can end in one that is up to 0.1 eV per atom above the lowest, with another gap and another ranking of the magnetic orders.", "r²SCAN puts the filled 5f levels of plutonium too high and the empty ones too low, so the real gap may be much wider than r²SCAN's, as it was by 1.5 to 2 eV in our tests of three dioxides.", "r²SCAN+rVV10 can choose the wrong magnetic order, or give one to a crystal that really has none."], "caution": "Some of these results are doubtful; see the notes after them.", "values": {"refractive_index_at_long_wavelengths": 1.87, "electronic_permittivity": 3.49, "refractive_index_at_589_nm": 1.99, "refractive_index_at_589_nm_by_polarisation": {"along a": 1.95, "along b": 2.08, "along c": 1.94}, "birefringence_at_long_wavelengths": 0.057, "birefringence_at_589_nm": 0.133, "abbe_number": null, "onset_of_direct_absorption_at_1_per_μm_eV": 2.2, "onset_above_band_gap_eV": 0.05, "onset_of_direct_absorption_at_10_per_μm_eV": 3.11, "direct_absorption_at_589_nm_per_μm": 0, "efficiency_of_an_ideal_solar_cell_0.5_μm_thick_by_direct_absorption_percent": 15.8}, "structure": {"cell": {"a": 6.462, "b": 7.314, "c": 12.168}, "sites": [["Na", "4e", 0, 0, 0.1745], ["Pu", "2c", 0, 0.5, 0], ["Br", "4g", 0.2404, 0.1878, 0], ["Br", "8h", 0.2438, 0.6692, 0.1567]], "relaxed_in": "r²SCAN+rVV10", "starting_structure": "a calculated one from the Alexandria database"}, "ground_state": {"method": "r²SCAN+rVV10", "program": "dft", "energy_above_hull_meV_per_atom": 0, "magnetic_order": "ferromagnetic", "kind_of_order_is_decided_in_this_method": false}, "notes_on_the_results": {"notes": ["Every transition is moved up by 1.16 eV, which makes the least direct gap 2.17 eV, as in HSE06. That is also its band gap, to within 0.02 eV.", "The transition across r²SCAN+rVV10's least direct gap, at Γ, is forbidden or nearly so: its Kane energy 2|p|²/m is under 0.01 eV. No transition at that point up to 3.0 eV higher has a mean Kane energy of 1 eV.", "Some polarisation reaches 1 per μm at 2.18 eV, and at 2.51 eV all of them do, a spread of 0.33 eV. By axis, it is first reached at 2.51 eV along a, 2.18 eV along b and 2.40 eV along c. In between, the strongest absorption falls back to 0.93 per μm, at 2.33 eV.", "Up to 9 eV, the mean ε₂, smoothed by 0.1 eV, has 5 peaks, of which the lowest in energy and the most prominent are 1.0 at 3.1 eV, 1.8 at 5.3 eV, 3.3 at 6.3 eV and 2.9 at 7.5 eV.", "The mean index rises by 0.1302 from 656 to 486 nm, for an Abbe number of 7.6, which doesn't count, since the crystal absorbs at or near those wavelengths.", "Sunlight (AM1.5G) offers 11.5 mA/cm² above the band gap of 2.15 eV, of which a film 500 nm thick on a mirror, with no reflection at its front, absorbs 9.3. With only the radiative loss of a perfect absorber with that gap, a film's efficiency would be 15.8%. That is as uncertain as the absorption near the edge.", "The shift exceeds the gap that it corrects, so the strength of the absorption near the edge is uncertain. Where that absorption is strong, the index is uncertain too, even at long wavelengths. In a magnet one shift for all transitions is crude, and those within an ion's own shell, which colour many such crystals, are missing. With Pu, spin–orbit coupling could lower the edge by anything from almost nothing to about 1.2 eV, and no value from this spectrum is corrected for that. If p, d or f levels of Pu form a band edge, spin–orbit coupling mixes them, which can brighten a weak or forbidden transition, though not one that parity forbids, and can shrink the spread between polarisations. r²SCAN+rVV10 misplaces the f levels of Pu, so the transitions from or to them are unreliable.", "The remaining notes are on the crystal's structure and ground state.", "The ground state's moments on plutonium are the spins alone, without the orbital moments that spin–orbit coupling brings. The real moments on plutonium, and their order, may be quite different, or they may vanish.", "The magnetic order is undecided, since the lowest states are too close to rank with confidence."]}, "run_times": {"this_property": ["HSE06 single point with band energies, 2 runs (18 atoms, 18 k-points, bands at 7 k-points, spin-polarised): 8.1 to 11 min each on 32 vCPUs.", "PBEsol+U single point, 2 runs (18 atoms, 4 k-points, spin-polarised): 15 to 22 s each on 4 vCPUs (AMD EPYC).", "PBEsol+U search for the lowest filling of the orbitals (18 atoms, 4 k-points, spin-polarised, light settings): 1.7 min on 4 vCPUs (AMD EPYC).", "r²SCAN+rVV10 single point with independent-particle optics, 2 runs (18 atoms, 72 k-points, spin-polarised): 2.8 min (1 k-point for the optics, 54 empty bands) and 16 min (124 empty bands, k·p interpolation between the k-points) on 16 vCPUs (Intel Xeon).", "Together these used 15 vCPU-hours."]}}